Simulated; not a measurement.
{"formula": "Eu3FeO6", "space_group": "Cmc2_1", "property": "orbital make-up of the electronic states", "method": {"name": "r²SCAN+U (U = 2.5 eV on Fe), with Löwdin's projections of the states", "program": "our DFT code", "known_error": "In our tests on eleven compounds of Cr to Ni, VASP's U, which acts on other orbitals than our DFT code's, gave the d states 1 to 9 points more of the valence edge, in one made the lowest empty state another band's, and moved the d states' centre up by up to 0.4 eV and the anion's p down by up to 0.6 in the five where those were compared, while another choice of orbitals often changes a share by 10 to 60% of itself."}, "notes": ["Our DFT code projects the states on free atoms' orbitals, made orthogonal by Löwdin's method, and our own script averages over energy, so counts and shares are approximate.", "A shell's centre is the mean energy of the middle 80% of its filled states, over all its element's atoms, and its marks are the means around their 10% and 90% points. Its count includes its share of the bonds, so a formally empty shell has one too.", "What a shell has below the lowest energy that is counted, as in the 2s bands of N, O and F, is left out, so its count can be short.", "Energies are from the valence-band top, and states are counted down to −12 eV. A shell may have gaps between its marks, so its centre is a mean and needn't be a level. Weight in a distant band can pull a mark far out, and the centre too.", "The U lowers the filled states of the shell that it acts on and raises the empty ones, so these figures depend on its size.", "The shares of the highest filled and the lowest empty state are means over any states that are degenerate with them. Those within 0.3 eV can differ, since a flatter band nearby can outweigh that state.", "The rest of the states lies in shells that aren't named, such as most elements' outer s, or in no orbital, as between the atoms. Most metals' empty p shells aren't projected on, so their neighbours' counts and shares take in part of that weight.", "The d shell of Eu is wide enough to take in part of the neighbours' states, so its weight in the filled states can be too high.", "These states are calculated without spin–orbit coupling, which would split Eu 4f.", "The remaining notes are on the crystal's structure and ground state.", "r²SCAN puts Eu's filled 4f levels too high, which narrows the gap of a compound of divalent Eu or closes it, and its volume can be 5% too small. It also binds trivalent Eu too weakly, by about 0.6 eV for each Eu atom beyond its usual error, in our test against measurement.", "Beside the open 4f shell of trivalent Ce, Eu or Yb, the gap in r²SCAN+U usually opens at the 4f levels, and was 4 to 8 times too narrow in our tests on five oxides.", "r²SCAN+U can choose the wrong magnetic order, or give one to a crystal that really has none."], "caution": "The crystal's structure or ground state is in some doubt; see the notes after the results.", "structure": {"cell": {"a": 9.02, "b": 11.369, "c": 5.515}, "sites": [["Eu", "4a", 0, 0.1056, 0], ["Eu", "8b", 0.1928, 0.3937, 0.0394], ["Fe", "4a", 0, 0.3083, 0.5761], ["O", "4a", 0, 0.2851, 0.2377], ["O", "4a", 0, 0.4588, 0.7232], ["O", "8b", 0.155, 0.2363, 0.7551], ["O", "8b", 0.1602, 0.0155, 0.2713]], "relaxed_in": "r²SCAN+U (U = 2.5 eV on Fe)", "starting_structure": "a calculated one from the Materials Project"}, "values": {"filled_shells": {"Eu 5d": {"electrons_per_atom": 1.2, "centre_eV": -3.01, "lower_mark_eV": -4.2, "upper_mark_eV": -1.6}, "Eu 4f": {"electrons_per_atom": 6.2, "centre_eV": -1.08, "lower_mark_eV": -2.1, "upper_mark_eV": -0.4}, "Fe 3d": {"electrons_per_atom": 5.7, "centre_eV": -5.36, "lower_mark_eV": -6.4, "upper_mark_eV": -1.5}, "O 2p": {"electrons_per_atom": 4.9, "centre_eV": -2.48, "lower_mark_eV": -4.0, "upper_mark_eV": -1.0}}, "shares_within_0.3_eV_of_the_valence_band_top_percent": {"Eu 4f": 66, "O 2p": 30, "Eu 5d": 1, "Fe 3d": 1, "the rest": 2}, "shares_within_0.3_eV_of_the_conduction_band_bottom_percent": {"Eu 4f": 84, "O 2p": 12, "Eu 5d": 1, "Fe 3d": 1, "the rest": 2}, "shares_of_the_highest_filled_state_percent": {"Eu 4f": 58, "O 2p": 38, "Eu 5d": 1, "Fe 3d": 1, "the rest": 2}, "shares_of_the_lowest_empty_state_percent": {"Eu 4f": 90, "O 2p": 6, "Fe 3d": 1, "Eu 5d": 1, "the rest": 2}, "other_spins_edge_below_the_valence_band_top_eV": 0.6, "other_spins_edge_above_the_conduction_band_bottom_eV": 3.67, "top_and_bottom_have_opposite_spins": false}, "ground_state": {"method": "r²SCAN+U", "program": "our DFT code", "energy_above_hull_meV_per_atom": 2, "magnetic_order": "ferrimagnetic"}, "notes_on_the_results": {"notes": ["The remaining notes are on the crystal's structure and ground state.", "Its Eu has a moment of about 6 μB, which marks it as trivalent, or nearly so. The real trivalent ion has no moment in its ground state, since its orbital moment, which is left out here, cancels its spin. r²SCAN+U also puts its one empty majority-spin 4f level at or just above the Fermi level, which closes any real gap or makes it far too narrow.", "The electrons with a U may settle in several states, and this is the lowest that a search found in this cell."]}, "run_times": {"this_property": ["Our DFT code, r²SCAN+U single point with density of states (20 atoms, 96 k-points, 640-point k-mesh for the density of states, spin-polarised): 3.4 min on 16 vCPUs (AMD EPYC)."]}}